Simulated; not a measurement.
{"molecule": "GeF4(OMe2)", "what": "The cross section and rate for the ionisation of (dimethyl ether)tetrafluorogermanium by electrons, with its polarisability, in the gas", "formula": "C2H6F4GeO", "ligands": {"OMe2": "dimethyl ether"}, "about": "Each species is calculated as one molecule in vacuum, in its lowest form found. Molecules are chosen to fill series, and some have never been made.", "series": ["The ions of MF4(OMe2), in the gas", "The ions of GeF4L (L neutral), in the gas"], "method": {"structure": "The lowest form found of the neutral, a singlet, from starts that the learned potential OrbMol-v2 proposed. It was relaxed in ωB97X-D3(BJ), in PySCF.", "cross_section": "The binary-encounter-Bethe (BEB) model of Kim and Rudd (Phys. Rev. A 50, 3954), a formula with no fitted constant, on the binding and kinetic energies of Hartree–Fock orbitals from PySCF 2.15.1. Those are in def2-TZVP. The level with the largest share (98%) of the orbital that ωB97X-D3(BJ)'s ion lacks is moved to ωB97M-V's vertical ionisation energy, as is any that lies above that, and the others keep Hartree–Fock's energies, which are often too deep. The rates depend strongly on those levels, so they're rougher than the peak. It's the total over all the ions that a collision gives, but leaves out excitation followed by autoionisation. Orbitals of like energies are listed together. Atoms beyond Ne have that basis uncontracted, and SBKJC core potentials, after Huo and Kim (Chem. Phys. Lett. 319, 576). Ionisation from those cores is left out.", "on_G₀W₀'s_levels": "The same sum, on ωB97X-D3(BJ)'s orbitals in that basis, with their binding energies from PySCF's G₀W₀ (density-fitted, by analytic continuation), and with no level moved. Each estimates a band of the photoelectron spectrum, without spin–orbit coupling, though beyond about 20 eV a real band often breaks up into satellites. Levels that DFT puts deeper than 40 eV only keep DFT's energies, and are marked so. A level's make-up is Löwdin's, in the free atoms' orbitals.", "dipole_and_polarisability": "ωB97M-V without its VV10 term, in PySCF, with all electrons in x2c-TZVPPall and diffuse functions. The polarisability is the electronic part alone, from the dipole in small static fields."}, "checks_against_measurements": ["On 13 measured peak cross sections of main-group molecules (etchants, CO2 and halides of Si, Ga, Ge and Sn), BEB on Hartree–Fock's levels is off by a mean of 1.54 Å² (20.6%), and it misses the limits that were set beforehand (20% in values, 50% in their differences, and 85% of those with the right sign). Its mean signed error is -9.8%, and its largest is 3.71 Å². Its differences between related molecules are 38% off, and 10 of the 11 that are clearly not zero have the right sign. On those 13, BEB on G₀W₀'s levels is off by 22.7%, and misses the limits too. On 7 more (alcohols, oxides of nitrogen and C2H2), which are too few to judge, the two are off by 12.5% and 20.6%, or 16.1% and 19.5% with a rough value for SiMe4.", "The rates, and the cross sections away from the peak, aren't checked.", "On 240 measured photoelectron bands up to 20 eV, of 50 small closed-shell molecules with no metal (matched in order), G₀W₀ is off by a mean of 0.24 eV (1.6%) and at most 1.0 eV, which passes the limit of 3% that was set beforehand. On 58 measured first bands of closed shells, many with heavy atoms, G₀W₀ is off by a mean of 0.15 eV (1.3%) and at most 0.5 eV, which passes the limit of 3% that was set beforehand. Radicals' aren't checked.", "On 16 measured polarisabilities (of hydrides, halides, three metallocenes and OsO4), ωB97M-V is off by a mean of 0.31 Å³ (3.6%), which passes the limit of 6% that was set beforehand, as do its trends. It had no case like this one, so this counts as unchecked."], "vertical_ionisation_energy_eV": {"ωB97M-V": 11.72, "PBE0-D3(BJ)": 11.55, "r²SCAN-D4": 11.27, "B2GP-PLYP-D3(BJ)": 11.86}, "Hartree–Fock_orbitals_[binding_eV,kinetic_eV,electrons]": [[13.6, 52.9, 2, "moved to the ionisation energy"], [15.0, 49.1, 2], [15.4, 36.6, 2], [16.1, 29.7, 2], [16.8, 86.0, 6], [17.7, 80.7, 8], [18.0, 65.5, 2], [18.0, 76.9, 2], [19.0, 51.9, 2], [19.4, 71.5, 4], [19.6, 44.7, 2], [20.3, 52.3, 2], [22.3, 59.4, 2], [25.3, 41.9, 2], [27.6, 40.8, 2], [39.2, 69.3, 2], [41.9, 105.2, 2], [43.0, 102.2, 6], [307.9, 436.0, 4], [561.7, 794.4, 2], [715.3, 1013.4, 8]], "BEB_cross_section_Å²": {"12 eV": 0.0175, "15 eV": 0.221, "20 eV": 1.58, "30 eV": 5.6, "50 eV": 9.98, "70 eV": 11.7, "100 eV": 12.4, "200 eV": 11.0, "500 eV": 7.1, "1000 eV": 4.47}, "its_peak": {"eV": 104, "Å²": 12.4}, "BEB_rate_coefficient_for_Maxwellian_electrons_m³_per_s": {"kT = 2 eV": {"value": 4.5e-17, "with_the_methods'_highest_and_lowest_ionisation_energies": [4.2e-17, 5.4e-17]}, "kT = 3 eV": {"value": 6.2e-16, "with_the_methods'_highest_and_lowest_ionisation_energies": [6e-16, 6.8e-16]}, "kT = 5 eV": {"value": 6.6e-15, "with_the_methods'_highest_and_lowest_ionisation_energies": [6.5e-15, 6.9e-15]}, "kT = 10 eV": {"value": 5.3e-14, "with_the_methods'_highest_and_lowest_ionisation_energies": [5.2e-14, 5.4e-14]}}, "on_G₀W₀'s_levels": {"G₀W₀_levels_[binding_eV,kinetic_eV,electrons,make-up]": [[12.2, 58.1, 2, "62% O 2p, 21% H 1s"], [14.0, 65.3, 2, "37% F 2p, 27% O 2p"], [14.4, 83.0, 4, "84% F 2p"], [14.7, 53.2, 2, "37% F 2p, 35% C 2p"], [15.1, 82.6, 4, "90% F 2p"], [15.5, 62.8, 4, "60% F 2p, 22% C 2p"], [15.6, 81.6, 4, "96% F 2p"], [15.9, 63.3, 2, "63% F 2p, 21% C 2p"], [16.3, 64.5, 2, "65% F 2p"], [17.3, 73.0, 4, "84% F 2p"], [17.8, 37.3, 2, "42% C 2p, 31% O 2p"], [17.8, 46.2, 2, "37% C 2p, 34% O 2p"], [18.4, 46.7, 2, "28% F 2p, 26% C 2p"], [20.2, 57.7, 2, "52% F 2p"], [22.8, 43.1, 2, "33% C 2s, 33% H 1s"], [24.8, 42.5, 2, "47% C 2s, 27% H 1s"], [33.6, 70.9, 2, "60% O 2s"], [35.9, 105.4, 2, "89% F 2s"], [37.0, 101.9, 6, "86% F 2s"], [281.8, 435.6, 4, "99% C 1s", "DFT's"], [525.2, 793.8, 2, "100% O 1s", "DFT's"], [673.5, 1012.9, 8, "100% F 1s", "DFT's"]], "BEB_cross_section_Å²": {"15 eV": 0.245, "20 eV": 2.48, "30 eV": 7.1, "50 eV": 11.9, "70 eV": 13.7, "100 eV": 14.3, "200 eV": 12.6, "500 eV": 8.04, "1000 eV": 5.04}, "its_peak": {"eV": 100, "Å²": 14.3}, "BEB_rate_coefficient_for_Maxwellian_electrons_m³_per_s": {"kT = 2 eV": 5.8e-17, "kT = 3 eV": 8.6e-16, "kT = 5 eV": 9e-15, "kT = 10 eV": 6.7e-14}, "agreement": "Its first level, at 12.20 eV, is 4% above ωB97M-V's vertical ionisation energy. Its peak is 16% above that on Hartree–Fock's levels, and its rate at kT = 3 eV is 40% above theirs."}, "in_ωB97M-V": {"dipole_moment_D": 5.63, "mean_polarisability_Å³": 8.86}, "atoms_in_ωB97X-D3(BJ)_Å": "Ge 0.000 0.000 0.000; F -0.032 1.516 0.803; F -0.548 -0.982 1.305; F -1.264 -0.346 -1.117; F 1.516 -0.758 -0.264; C 1.120 0.543 -2.815; O 0.682 1.240 -1.639; C -0.155 2.360 -1.966; H 0.254 0.117 -3.346; H 1.656 1.250 -3.467; H 1.798 -0.253 -2.490; H -1.073 2.013 -2.466; H 0.404 3.040 -2.627; H -0.401 2.870 -1.029", "run_times": ["ωB97X-D3(BJ) relaxations of a neutral species, with its vibrations, and its single points in four functionals and with spin–orbit coupling, and its ions at that structure, its Hartree–Fock orbitals and its dipole in small fields, in PySCF (14 atoms): 805 s on 8 vCPUs (AMD EPYC).", "ωB97X-D3(BJ) single points of a neutral and its cation, with the neutral's Hartree–Fock orbitals and G0W0 levels, in PySCF (14 atoms): 60 s on 8 vCPUs (AMD EPYC)."]}